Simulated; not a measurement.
{"formula": "CaSiO3", "space_group": "C2/c", "property": "Seebeck coefficient against doping and temperature", "of": {"carriers": "electrons"}, "method": {"name": "Boltzmann equation at a constant relaxation time, on HSE06's bands with spin–orbit coupling, as our own script fitted them to its levels and r²SCAN's", "program": "The DFT code and BoltzTraP2 26.3.1", "known_error": "In our only tests with gaps over 1 eV in r²SCAN, on three oxides and TiCoSb, whose gaps reach 2.2 eV, it fell short of all 14 measured coefficients, typically by a third. Our checks add no k-points between the lines that a note describes, so a value can occasionally be off by several times what they show, above all where many bands cross near an edge, as in a supercell."}, "notes": ["Each mass is that of one parabolic band with as many electrons and the same conductivity or Seebeck coefficient.", "The values without an axis are for grains of all orientations side by side. In so low a symmetry the axes are the conductivity's principal ones, which are found anew at each doping and temperature.", "While one sign of carrier conducts, the coefficient depends on how the relaxation time changes with energy, and not on its length. The second set of values has scattering in proportion to the density of states, which in doped crystals missed measurements by more, nearly always falling short, and sometimes had the wrong sign.", "The highest power factor is sought among the dopings of 10¹⁷ to 10²¹ per cm³ that give the coefficient the carriers' own sign, and leave the Fermi level within 0.5 eV of the gap.", "Doping only moves the Fermi level in the static crystal's bands, which is crude at 10²¹ per cm³. Phonon drag and polarons are left out, and whether the crystal can be so doped or so heated isn't calculated.", "The remaining notes are on the crystal's structure and ground state.", "A real form can lie above another if it is made at high pressure or temperature. DFT can also misrank two forms, as r²SCAN puts rutile above anatase, and hcp Co above bcc.", "The gap in r²SCAN is typically 20 to 30% too narrow, by our tests."], "caution": "The crystal's structure or ground state is in some doubt; see the notes after the results.", "structure": {"cell": {"a": 11.806, "b": 6.846, "c": 10.513, "beta": 111.26}, "sites": [["Ca", "4c", 0.25, 0.25, 0], ["Ca", "8f", 0.0869, 0.2407, 0.499], ["Si", "4e", 0, 0.8407, 0.25], ["Si", "8f", 0.1281, 0.4528, 0.2447], ["O", "4e", 0, 0.3581, 0.25], ["O", "8f", 0.0499, 0.0558, 0.8948], ["O", "8f", 0.1116, 0.3061, 0.7477], ["O", "8f", 0.1277, 0.4043, 0.096], ["O", "8f", 0.2293, 0.3989, 0.3876]], "relaxed_in": "r²SCAN", "starting_structure": "a measured one from the Crystallography Open Database"}, "values": {"net_doping_per_cm3": [1e+18, 1e+19, 1e+20, 1e+21], "seebeck_coefficient_microvolt_per_K": {"300 K": [-398, -207, -65, null], "600 K": [-488, -292, -120, null], "900 K": [-541, -344, -161, null]}, "seebeck_coefficient_with_scattering_by_density_of_states_microvolt_per_K": {"300 K": [-353, -167, -42, null], "600 K": [-441, -247, -84, null], "900 K": [-492, -296, -119, null]}, "seebeck_coefficient_by_axis_microvolt_per_K": {"best conducting": {"300 K": [null, null, -66, null], "600 K": [-488, -293, -120, null], "900 K": [-541, -345, -161, null]}, "second": {"300 K": [null, -208, -65, null], "600 K": [-488, -292, -120, null], "900 K": [-541, -344, -161, null]}, "third": {"300 K": [-397, -207, -65, null], "600 K": [-488, -292, -120, null], "900 K": [-541, -344, -161, null]}}, "conductivity_over_relaxation_time_1e18_per_ohm_m_s": {"300 K": [0.058, 0.58, 5.6, null], "600 K": [0.057, 0.57, 5.5, null], "900 K": [0.056, 0.56, 5.4, null]}, "conductivity_over_relaxation_time_by_axis_1e18_per_ohm_m_s": {"best conducting": {"300 K": [null, null, 5.6, null], "600 K": [0.057, 0.57, 5.5, null], "900 K": [0.056, 0.56, 5.4, null]}, "second": {"300 K": [null, 0.58, 5.6, null], "600 K": [0.057, 0.57, 5.5, null], "900 K": [0.056, 0.56, 5.4, null]}, "third": {"300 K": [0.058, 0.58, 5.6, null], "600 K": [0.057, 0.57, 5.5, null], "900 K": [0.055, 0.55, 5.4, null]}}, "fermi_level_above_the_conduction_band_bottom_eV": {"300 K": [-0.05, 0.02, 0.16, null], "600 K": [-0.16, -0.04, 0.14, null], "900 K": [-0.29, -0.11, 0.12, null]}, "conductivity_mass_in_electron_masses": {"300 K": [0.48, 0.48, 0.5, null], "600 K": [0.49, 0.5, 0.51, null], "900 K": [0.51, 0.51, 0.52, null]}, "seebeck_mass_in_electron_masses": {"300 K": [0.47, 0.48, 0.48, null], "600 K": [0.48, 0.48, 0.48, null], "900 K": [0.48, 0.48, 0.49, null]}, "highest_power_factor_over_relaxation_time_1e10_W_per_m_K2_s": {"300 K": 2.9, "600 K": 8.0, "900 K": 14}, "doping_at_that_power_factor_per_cm3": {"300 K": 3e+19, "600 K": 8e+19, "900 K": 1e+20}, "seebeck_coefficient_at_that_power_factor_microvolt_per_K": {"300 K": -128, "600 K": -132, "900 K": -135}, "gap_of_these_bands_eV": 6.54}, "ground_state": {"method": "r²SCAN", "program": "dft", "energy_above_hull_meV_per_atom": 17, "magnetic_order": "none"}, "notes_on_the_results": {"notes": ["The bands are r²SCAN's, corrected by a fit to HSE06's own levels at 36 k-points. Near the edges the fit misses a point that is left out of it by about 1 meV, on average.", "The bands have a gap of 6.54 eV, against a gap of 5.46 eV in r²SCAN with spin–orbit coupling.", "Within 0.3 eV of their bottom, the conduction bands have minima at Γ (one valley).", "The sums count the calculated bands' states within 1.2 eV of the band edges, with BoltzTraP2's limit on the Fermi function's argument (fd._FD_XMAX) set to 60. For the second set, our script finds the mean squared velocity at each energy in bins of 0.005 meV, on up to eight randomly shifted k-meshes.", "BoltzTraP2 interpolated the bands from 468 k-points that symmetry leaves distinct, and misses further points near the edges by about 1 meV. The crystal's lattice planes lie up to 9.8 Å apart, so each k-point near a band edge was put on a line of 12 across the zone, at right angles to those planes. As a check, the sums were repeated with lines of half as many, and with a Fourier series that is smoother from one line to the next, each time with other random shifts. That changes the given tables of Seebeck coefficients and conductivities by 5% or less, with a coefficient's size taken as at least 86 μV/K and at most 500. Any that it changes by over 5%, or doesn't give, is null, as is an axis's coefficient wherever its conductivity is. So is any mass or power factor that rests on one, or itself changes by over 10%, or whose best doping isn't settled.", "A Seebeck coefficient is also null where the Fermi level would lie over 0.5 eV beyond the gap, which wasn't calculated.", "The remaining notes are on the crystal's structure and ground state.", "The crystal lies 17 meV per atom above another structure of this formula, a measured one (COD 9005777) in space group P-1."]}, "run_times": {"this_property": ["r²SCAN+SOC single point with band energies, 9 runs (30 atoms, 24 k-points): from 24 s (bands at 6 k-points) to 5.6 min (bands at 76 k-points) on 16 vCPUs, summing to 17 min.", "Gaussian-process model of a hybrid's correction to the bands, 3 runs: 2 to 3 s each on 4 vCPUs (AMD EPYC), summing to 7 s.", "HSE06+SOC single point with band energies, 5 runs (30 atoms, 15 k-points, bands at 6 k-points, light settings): 1.7 to 2.2 min each on 32 vCPUs (AMD EPYC), summing to 10 min.", "BoltzTraP2, band interpolation and Boltzmann transport, 3 runs (30 atoms, 19 bands): from 30 s (468 irreducible k-points) to 36 s (297 irreducible k-points) on 4 vCPUs (AMD EPYC), summing to 1.7 min.", "BoltzTraP2, band interpolation and search for valleys (30 atoms, 19 bands, 168 irreducible k-points): 3 s on 4 vCPUs (AMD EPYC).", "Together these used 10 vCPU-hours."]}}